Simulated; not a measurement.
{"formula": "Sr3Sc2Ge3O12", "space_group": "Ia-3d", "property": "spin–orbit splittings at the band edges", "method": {"name": "r²SCAN with spin–orbit coupling", "program": "dft", "known_error": "In our tests on 11 semiconductors with no atom heavier than tellurium, r²SCAN's split-off energies were typically 5% under the measured ones (in Carrier and Wei, arXiv:cond-mat/0403409), while its gaps are usually too narrow, and its spin splittings have had only one test against measurement (Sakano et al., arXiv:1205.3005)."}, "notes": ["The bands, and so the gap, were made self-consistent with spin–orbit coupling, with no atom moved.", "The crystal has an inversion, which with time reversal keeps every level twofold, so no band's spins are split.", "The remaining notes are on the crystal's structure and ground state.", "The gap in r²SCAN is typically 20 to 30% too narrow, by our tests."], "structure": {"cell": {"a": 12.809}, "sites": [["Sr", "24c", 0.125, 0, 0.25], ["Sc", "16a", 0, 0, 0], ["Ge", "24d", 0.375, 0, 0.25], ["O", "96h", 0.0385, 0.0483, 0.6534]], "relaxed_in": "r²SCAN", "starting_structure": "a calculated one from the Materials Project"}, "values": {"r²SCAN_gap_without_the_coupling_eV": 4.04, "r²SCAN_gap_with_the_coupling_eV": 4.04, "valence_top_at": "Γ", "conduction_bottom_at": "Γ", "valence_spin_splitting_meV": 0, "valence_spin_splitting_coefficient_α_eV_Å": 0, "conduction_spin_splitting_meV": 0, "conduction_spin_splitting_coefficient_α_eV_Å": 0}, "ground_state": {"method": "r²SCAN", "program": "dft", "energy_above_hull_meV_per_atom": 0, "magnetic_order": "none"}, "notes_on_the_results": {"notes": ["Without the coupling, the valence edge at Γ is a threefold level. With it, the second pair of levels there lies under 1 meV lower than the first, and the third 3.8 meV lower. The closest fit to one threefold level has a split-off energy of 3.8 meV. That doesn't count as a value, since without the coupling another level lies only 63 meV beyond it, and may be among those pairs.", "Without the coupling, the conduction edge isn't a threefold level that lies clear of the other bands, so it gets no split-off energy."]}, "run_times": {"this_property": ["r²SCAN+SOC single point with band energies (80 atoms, 2×2×2 k-mesh, with a search for the band edges over many further k-points): 43 s on 16 vCPUs (AMD EPYC)."]}}